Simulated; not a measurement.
{"formula": "AgFeSe2", "space_group": "I-42d", "property": "a magnetic insulator's quasiparticle gap, and each spin's band edges", "method": {"name": "spin-polarised G₀W₀, starting from the crystal as relaxed in r²SCAN", "program": "VASP 6.6.1; our DFT code", "settings": {"start": "HSE06"}, "as_run": ["G₀W₀ from HSE06, by VASP, on its structure and magnetic order from r²SCAN, with the screening's full dependence on frequency and without spin–orbit coupling or phonons.", "The shifts are those of like states in self-consistent r²SCAN+U, at the edges' k-points and others near them in energy. That run has a U of 4 eV, starts from the collinear filling of the d orbitals, and tries no other."], "by_quantity": ["band gap, least direct gap: G₀W₀ from HSE06", "band gap: G₀W₀ from HSE06 with spin–orbit coupling"], "spin_orbit_shift_from": {"band gap": "r²SCAN+U"}, "in_general": "One step of many-body perturbation theory corrects each spin's band edges, in the ground state's magnetic order. Multiplets and phonons are left out, as is spin–orbit coupling unless named. Against 15 magnets' measured, mostly optical gaps, G₀W₀ from r²SCAN missed by 0.35 eV on average. From HSE06 it was near for Mn²⁺, and otherwise 0.8–1.8 eV too wide. In one more, nearly gapless in r²SCAN, both were far too narrow. VASP calculates every self-energy. Our own scripts extrapolate its results in mesh and basis, carry the basis's effect from state to state by a fit, interpolate between k-points, and add spin–orbit shifts from r²SCAN+U, or else PBEsol+U.", "caveats": ["In tests on several magnets, a second GW code with other pseudopotentials gave gaps up to 0.6 eV wider or narrower, which the stated numerical error doesn't cover."]}, "structure": {"cell": {"a": 5.924, "c": 10.952}, "sites": [["Ag", "4a", 0, 0, 0], ["Fe", "4b", 0, 0, 0.5], ["Se", "8d", 0.2891, 0.25, 0.125]], "relaxed_in": "r²SCAN", "starting_structure": "a calculated one from the Alexandria database"}, "values": {"band_gap_by_G₀W₀_from_HSE06_in_eV": 1.8, "least_direct_gap_within_one_spin_by_G₀W₀_from_HSE06_in_eV": 2.02, "splitting_of_the_conduction_edge_between_the_spins_by_G₀W₀_from_HSE06_in_eV": 0, "splitting_of_the_valence_edge_between_the_spins_by_G₀W₀_from_HSE06_in_eV": 0, "edges_in_opposite_spins_by_G₀W₀_from_HSE06": false, "band_gap_of_the_HSE06_run_from_which_G₀W₀_starts_in_eV": 1.66, "margin_from_the_conduction_edge_up_to_the_lowest_empty_d_level_by_G₀W₀_from_HSE06_in_eV": 0, "band_gap_by_G₀W₀_from_HSE06_with_spin–orbit_coupling_in_eV": 1.75, "splitting_of_the_conduction_edge_between_the_spins_by_G₀W₀_from_HSE06_with_spin–orbit_coupling_in_eV": 0, "margin_from_the_conduction_edge_up_to_the_lowest_empty_d_level_by_G₀W₀_from_HSE06_with_spin–orbit_coupling_in_eV": 0}, "notes_on_the_results": {"notes": ["G₀W₀ from HSE06, by VASP, on its structure and magnetic order from r²SCAN, with the screening's full dependence on frequency and without spin–orbit coupling or phonons.", "Band gap by G₀W₀: 1.80 eV, indirect, from the zone-boundary point k = (0.5, 0.5, 0) to the zone-boundary point k = (0, 0, 1). The least direct gap is 2.02 eV, at the zone-boundary point k = (0.5, 0.5, 0). Here k is in the reciprocal axes of the conventional cell.", "By their charge within the atoms' spheres, the states at the top are 44% Se p and 15% Ag d, and those at the bottom 72% Fe d. In these runs HSE06's own gap is 1.66 eV. The electrons' permittivity ε∞, in the RPA on HSE06's orbitals, is 7.4 on the finest mesh, and 7.8 on the one before. The quasiparticles' weights Z are 0.76 at the top and 0.64 at the bottom.", "Convergence: meshes of 4, 16 and 27 k-points, with the screening and the empty bands cut off at 100 eV, put the two edge states 2.12 eV apart. Extrapolating the mesh changes that by +0.01 eV, and extrapolating the basis by −0.33 eV. These steps are numerical, and only their sum is G₀W₀'s gap. The basis's effect was found by G₀W₀ from r²SCAN+U on a coarse mesh, with cutoffs of up to 400 eV, and carried to these states by a fit on their orbitals. The gap's numerical error is about ±0.13 eV, mostly from the basis.", "With spin–orbit coupling and the spins along c, the gap is 1.75 eV. The shifts are those of like states in self-consistent r²SCAN+U, at the edges' k-points and others near them in energy. That run has a U of 4 eV, starts from the collinear filling of the d orbitals, and tries no other."], "on_the_method": {"caveats": ["The gap's numerical error is about ±0.13 eV, mostly from the basis."], "uncertainty_of_the_calculation": {"band gap": "0.13 eV"}}}, "run_times": {"this_calculation": ["Our DFT code, r²SCAN single point with band energies (8 atoms, 200 k-points, bands at 7 k-points, spin-polarised): 29 s on 4 vCPUs (AMD EPYC)."]}}